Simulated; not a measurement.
{"formula": "Ga3AlAs4", "space_group": "P-43m", "property": "point defect", "of": {"defect": "interstitial H"}, "method": {"name": "r²SCAN supercell at one k-point, searched from several starting structures in PBEsol, corrected for its size, and set against HSE06's band edges, with the energies of the states that are stable or nearly so from a larger supercell of 96 atoms", "program": "VASP 6.6.1, with our DFT code for the band edges and the permittivity, and pydefect 0.10.1 for the correction", "known_error": "Hydrogen's levels were 0.07 eV from measured ones on average in eight semiconductors; formation energies were 0.5 eV off for Schottky and Frenkel pairs, nearly all in halides, and a like calculation of neutral oxygen vacancies was 0.8 eV off; those tests had no larger supercell."}, "notes": ["H₂ is taken as no richer than at 1000 K and 1 bar, and all else is at 0 K.", "Only its likeliest places were calculated, so a lower one may have been missed. Only the nearest neighbours are listed, so longer bonds may be left out.", "The remaining notes are on the crystal's structure and ground state.", "The gap in r²SCAN is typically 20 to 30% too narrow, by our tests."], "structure": {"cell": {"a": 5.671}, "sites": [["Ga", "3c", 0, 0.5, 0.5], ["Al", "1a", 0, 0, 0], ["As", "4e", 0.2498, 0.2498, 0.2498]], "relaxed_in": "r²SCAN", "starting_structure": "an ordered model of a disordered alloy, made by putting other elements into a structure from the Materials Project or the Crystallography Open Database and relaxing it with the learned potential PET-OMat"}, "values": {"host_band_gap_eV": 1.66, "stable_charges": [1, -1], "transition_levels": [{"charges": "+1/-1", "above_valence_band_eV": 0.89, "below_conduction_band_eV": 0.77}], "formation_energy_with_fermi_level_at_valence_band_top_eV": {"+1": 1.33, "0": 2.7, "-1": 3.11}, "formation_energy_with_fermi_level_in_mid_gap_eV": 2.16, "growth_for_these_energies": {"favours_the_defect": "most", "chemical_potentials_from_elements_at_0_K_eV": {"H": -0.71}, "in_equilibrium_with": ["H₂ gas at 1000 K and 1 bar"]}, "capture_of_a_carrier": {"charge_before": 0, "captures": "electron", "zero_phonon_line_eV": 1.26, "relaxation_energy_eV": 0.43, "mean_phonon_energy_meV": 26, "huang_rhys_factor": 16.5, "classical_barrier_to_nonradiative_capture_eV": 0.39, "emission_peak_if_radiative_eV": 0.82, "emission_width_at_300_K_eV": 0.37}}, "ground_state": {"method": "r²SCAN", "program": "our DFT code", "energy_above_hull_meV_per_atom": 3, "magnetic_order": "none"}, "notes_on_the_results": {"notes": ["Charges from +1 to −1 were calculated, in a supercell of 48 atoms whose images lie 9.8 Å apart. There, at one mean-value k-point, away from Γ, VASP relaxed 14 defect structures with PBEsol, and then, with r²SCAN, the best at each charge that the defect held. A relaxation stops, often at its first step in the second functional, once it is predicted to gain under 4 meV more in the first or 8 meV in the second, and that gain is counted. One that runs out of steps may have up to 50 meV left. The size correction (after Kumagai and Oba) uses a static permittivity of 12.6.", "Aligned by the mean electrostatic potential, HSE06's valence-band top lies 0.18 eV below r²SCAN's, and its conduction-band bottom 0.20 eV above r²SCAN's, whose gap is 1.28 eV with the supercell's settings. Unless it is said below, a deep level stays put while those edges move, so its depth changes by that edge's shift.", "With r²SCAN, VASP also relaxed the states that are stable or nearly so in a larger supercell, of 96 atoms whose images lie 13.9 Å apart, and corrected them likewise. That changed their energies by −0.04 eV at +1, −0.01 eV at 0 and −0.01 eV at −1. The results include those changes, while the structures, the relaxation that follows a capture and any other state's energy are the first cell's. Counting from the valence-band top, the first cell alone gave (+1/−1) at 0.87 eV.", "The level (+1/−1) takes more than one electron at once (negative U), and there the charge 0 lies 0.48 eV higher.", "At a charge of +1, it has 1 As at 1.54 Å and 1 Ga at 1.84 Å. At a charge of −1, it has 1 Al at 1.66 Å.", "At a charge of 0 the defect can capture an electron from the conduction-band bottom, which frees 1.26 eV. The atoms then move, by 3.0 amu^½ Å in mass-weighted distance, and give 0.43 eV to phonons, so the emission peaks at 0.82 eV. Of that relaxation, 0.04 eV is the correction for the cell's size, mostly for the ions' polarisation beyond it. The motion and its forces are only those within the cell. By the forces that set off that motion, the phonons' mean energy is 26 meV, and so the Huang–Rhys factor is 17. That makes the band 0.25 eV wide at half its height in the cold, and 0.37 eV at 300 K. The two states' parabolas cross 0.39 eV up, which is the classical barrier to capture without light. Any error in HSE06's gap passes into these energies. This capture is at the level (0/−1), 0.40 eV above the valence-band top and 1.26 eV below the conduction-band bottom. That isn't among the levels above, since the state at a charge of 0 misses being stable by 0.48 eV where it comes nearest. In that state, with one unpaired electron and 43% of the atoms' spin on one H, it has 1 Al at 1.84 Å. Stiff modes rule the phonons' mean energy, so the Huang–Rhys factor is a lower bound. In our tests in GaN, this method's emission peaks were 0.15 to 0.9 eV too low."]}, "run_times": {"this_property": ["Our DFT code, r²SCAN single point (8 atoms, 54 k-points): 5 s on 4 vCPUs (AMD EPYC).", "Our DFT code, HSE06 single point with band energies (8 atoms, 5×5×5 k-mesh, bands at 1 k-point): 34 s on 16 vCPUs (AMD EPYC).", "Our DFT code, r²SCAN single point with band energies (8 atoms, 5×5×5 k-mesh, bands at 4 k-points): 5 s on 4 vCPUs (AMD EPYC).", "Our DFT code, r²SCAN DFPT Γ-point phonons, permittivity and Born charges with their ground state (8 atoms, 128 k-points, 432-point k-mesh for the density and further k-points of its own for the field's response): 35 s on 16 vCPUs (AMD EPYC).", "pydefect, finite-size charge corrections, 18 runs: 2 to 3 s each on 4 vCPUs (AMD EPYC), summing to 43 s.", "Its runs, timed or not, include those on the perfect crystal, and any on an element, but not those behind its hull of competing phases."]}}